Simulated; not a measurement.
{"formula": "Na2HAt", "space_group": "P4/nmm", "property": "band gap", "method": {"name": "HSE06, without phonons or spin–orbit coupling, but for the values that name the coupling", "program": "dft", "known_error": "We have no test against measurement on compounds of At, and in our tests on ten ionic halides to which it gave 4 to 6 eV, HSE06 was 1.1 to 2.6 eV narrower than the measured band gap."}, "notes": ["The change that spin–orbit coupling makes to the gap is from HSE06 made self-consistent with it.", "The remaining notes are on the crystal's structure and ground state.", "Nearly all the compounds of At from which the hull is built are copies of like elements' compounds, so a missing competing phase is likelier than usual.", "Spin–orbit coupling, left out unless a result names it, is strong in At. In our r²SCAN tests it raised four astatides' formation energies by 0.2 eV per At atom, lowered KAtF₄'s by as much, and narrowed the astatides' gaps by up to 0.9 eV."], "structure": {"origin_choice": 2, "cell": {"a": 4.625, "c": 9.348}, "sites": [["Na", "2a", 0.75, 0.25, 0], ["Na", "2c", 0.25, 0.25, 0.3191], ["H", "2c", 0.25, 0.25, 0.0738], ["At", "2c", 0.25, 0.25, 0.6786]], "relaxed_in": "r²SCAN", "starting_structure": "a guess, made by putting other elements into another crystal's structure, with its cell estimated from like compounds, by learned potentials and a fit to DFT's volumes"}, "values": {"band_gap_eV": 3.97, "gap_type": "direct", "valence_top_at": "Z", "conduction_bottom_at": "Z", "least_direct_gap_eV": 3.97, "band_gap_with_spin_orbit_eV": 3.31, "least_direct_gap_with_spin_orbit_eV": 3.31}, "ground_state": {"method": "r²SCAN", "program": "dft", "energy_above_hull_meV_per_atom": 20, "band_gap_eV": 3.73, "band_gap_with_spin_orbit_eV": 3.16, "magnetic_order": "none"}, "run_times": {"this_property": ["HSE06 single point with band energies, 2 runs (8 atoms, bands at 1 k-point): 8 s (32 k-points) and 8 s (16 k-points) on 16 vCPUs (Intel Xeon).", "HSE06+SOC single point with band energies (8 atoms, 16 k-points, bands at 1 k-point): 27 s on 16 vCPUs (AMD EPYC).", "Together these used 11 vCPU-minutes."]}}